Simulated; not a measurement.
{"formula": "Ca8N4Se", "space_group": "F-43m", "property": "piezoelectric response", "method": {"name": "r²SCAN, from the Berry phases and stresses of strained cells, the Born charges and the vibrations at Γ, at 0 K", "program": "dft", "known_error": "In our tests of r²SCAN on three crystals like wurtzite, d₃₃ was 2 to 20% from the measured one, and a soft crystal's coefficients, or those whose electrons' and atoms' parts largely cancel, can be much further off."}, "notes": ["The coefficients are the independent ones of one domain, in Voigt's notation, with x along a and y in the plane of a and b. e is for a held strain, and d for a free crystal. Both change sign in the inverted crystal."], "values": {"largest_longitudinal_e_C_per_m2": 0.67, "largest_longitudinal_d_pC_per_N": 14.3, "largest_shear_d_pC_per_N": 24.8, "size_of_hydrostatic_d_pC_per_N": 0.0, "largest_longitudinal_g_mV_m_per_N": 94.6, "largest_thickness_coupling_k2_percent": 3.7, "largest_shear_thickness_coupling_k2_percent": 9.4, "largest_clamped_film_e31f_C_per_m2": 0.64, "largest_harvesting_figure_GPa": 2.8, "e_C_per_m2": {"e14": -0.58}, "d_pC_per_N": {"d14": -24.8}, "elastic_constants_GPa": {"C11": 59.8, "C12": 49.7, "C44": 23.2}}, "structure": {"cell": {"a": 10.618}, "sites": [["Ca", "16e", 0.1467, 0.1467, 0.1467], ["Ca", "16e", 0.6078, 0.6078, 0.6078], ["N", "16e", 0.3759, 0.3759, 0.3759], ["Se", "4a", 0, 0, 0]], "relaxed_in": "r²SCAN", "starting_structure": "a calculated one from the Alexandria database"}, "ground_state": {"method": "r²SCAN", "program": "dft", "energy_above_hull_meV_per_atom": 82, "magnetic_order": "none"}, "notes_on_the_results": {"notes": ["The longitudinal e is largest in size along [111], at −0.67 C/m². Of that, +0.06 comes from the electrons with the atoms held, and −0.73 from the atoms' shifts, to which the vibration at 93 cm⁻¹ (61% Se and 36% Ca, by kinetic energy) gives −0.59.", "A plate's most nearly longitudinal thickness vibration has a coupling k² of up to 3.7%, with the plate's normal along [111]. Along it, the static permittivity with the cell held is 15.5, and the stiffness against stretching is 84 GPa. A shear thickness vibration's k² is up to 9.4%, with the normal along [110]. Its motion is along (x, y, z) = (0.00, 0.00, 1.00), with an e of 0.58 C/m² in size and a stiffness at zero field of 23.2 GPa. The static permittivity along that normal is 15.5.", "In a film that its substrate holds in the plane, the transverse coefficient e₃₁,f, which is the charge on its faces for a stretch in the plane, is up to 0.64 C/m² in size, with the film's normal along (x, y, z) = (0.59, 0.59, 0.54). With that normal, e₃₁,f is +0.64 C/m² for a stretch along (x, y, z) = (0.71, −0.71, 0.00), against +0.61 for one across that. Of the +0.64, −0.05 comes from the electrons with the atoms held, and +0.69 from the atoms' shifts, to which the vibration at 93 cm⁻¹ (61% Se and 36% Ca, by kinetic energy) gives +0.56. The harvesting figure e₃₁,f²/ε is up to 2.8 GPa, with the normal along (x, y, z) = (0.59, 0.59, 0.54), where the film's relative permittivity is 16.1.", "In size, the largest longitudinal d is 14.3 pC/N, along [111]. The largest voltage coefficient g of a plate with electrodes on its faces, which is d over the free crystal's permittivity, both along its normal, is 94.6 mV m/N, along [111]. The largest shear coefficient of any cut is 24.8 pC/N in size, with the field along [001], and the shear in the plane normal to the field. The crystal isn't polar, so an equal pressure on all sides gives no polarisation.", "The remaining notes are on the crystal's structure and ground state.", "At its size, the gap in r²SCAN is typically 20 to 40% too narrow, by our tests, and can be under half the real one."]}, "run_times": {"this_property": ["r²SCAN DFPT Γ-point phonons, permittivity and Born charges with their ground state (13 atoms, 4×4×4 k-mesh, further k-points of its own for the field's response): 37 s on 16 vCPUs (Intel Xeon).", "r²SCAN single point with Berry-phase polarisation, 3 runs (13 atoms, 6×6×6 k-mesh): 18 to 36 s each on 4 vCPUs (Intel Xeon), summing to 90 s.", "Together these used 16 vCPU-minutes."]}}